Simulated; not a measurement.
{"formula": "Cs3Pu2Cl8", "space_group": "P-1", "property": "relaxed structure and formation energy", "method": {"name": "r²SCAN+U (U = 1 eV on Pu)", "program": "dft", "known_error": "On 18 oxides and halides of Np and Pu in our tests, each left out of the fit of its elements' energies, it missed measured formation enthalpies by 0.04 eV per atom on average, but, partly against estimated enthalpies, it put some halides 0.05 to 0.27 too low."}, "notes": ["A learned potential took the relaxation's first steps, and DFT finished it. No distortion of lower symmetry was looked for, except any that an order of spins or orbitals brings, so the crystal may be unstable against one.", "The values with spin–orbit coupling rest on a further run, with no atom moved and the spins started along c. All the others leave it out.", "The hull is built from a list of measured and predicted phases of these elements, in the same method. Most of those were relaxed by a learned potential and then loosely by DFT, which in a few left the potential's cell as it was.", "The energies of the metals with a U, and of O₂, F₂ and Cl₂, each have a shift that is fitted to measured formation enthalpies.", "The density takes Pu's mass number as 244.", "A label such as Cs1 counts that element's sites, in the structure's order.", "The formation energy is relative to bcc Cs, Pu's fitted energy and Cl₂'s fitted energy.", "Our list of phases has no other structure of this formula, so none was compared.", "In our tests, r²SCAN+U put plutonium's dihalides, Pu₂Cl₅ and Pu₂Br₅ 40 to 110 meV per atom below mixtures of the metal and the trihalide. That is doubtful, since a study of the phase diagram of Pu and PuCl₃ found no lower chloride (Los Alamos report LADC-5728).", "The moments on plutonium are the spins alone, without the orbital moment, which opposes the spin and is usually as large or larger. The real moments on plutonium, and their order, may be quite different, or they may vanish. With five 5f electrons plutonium's real moment is about 1 μB at most, and with six it is zero, so a larger spin here doesn't mean a larger real moment.", "Plutonium has no stable isotope, so this crystal is radioactive.", "The formation energy isn't corrected for spin–orbit coupling.", "In our tests on NpO₂ and PuO₂, the gap in r²SCAN+U was 0.9 to 1.4 eV too narrow (against the measured gaps in McCleskey et al., J. Appl. Phys. 113, 013515, 2013).", "r²SCAN+U can choose the wrong magnetic order, or give one to a crystal that really has none."], "caution": "Some of these results are doubtful; see the notes after them.", "values": {"formation_energy_eV_per_atom": -2.352, "energy_above_hull_meV_per_atom": 22, "band_gap_eV": 0.27, "gap_is_direct": true, "least_direct_gap_eV": 0.27, "density_g_per_cm3": 3.86, "volume_Å3_per_atom": 38.76, "magnetic_order": "ferromagnetic", "kind_of_order_is_decided_in_this_method": false, "net_moment_μB_per_formula_unit": 11.0, "band_gap_with_spin_orbit_eV": 0.25, "dimensions_of_bonding": 3, "is_polar": false, "nearest_neighbours_Å": {"Pu–Cl": 2.76, "Cs–Cl": 3.38}, "neighbours": {"Cs1": "6 Cl (2 at 3.40, 2 at 3.52 and 2 at 3.61 Å)", "Cs2": "7 Cl at 3.38 to 3.78 Å", "Pu": "6 Cl at 2.76 to 2.88 Å [PuCl₆ octahedron, angles 80 to 106°]", "Cl1 and Cl3": "2 Pu at 2.80 to 2.88 Å (100° apart) and 2 Cs at 3.38 to 3.78 Å", "Cl2 and Cl4": "1 Pu at 2.76 Å and 3 Cs at 3.40 to 3.78 Å"}, "lowest_mixture_of_other_formulas": [{"formula": "Cs3PuCl6", "space_group": "C2/c", "share_of_atoms": 0.513, "formation_energy_eV_per_atom": -2.399, "structure_is_by_analogy": true}, {"formula": "Cs3Pu4Cl12", "space_group": "Im-3", "share_of_atoms": 0.487, "formation_energy_eV_per_atom": -2.348, "structure_is_from": "Alexandria"}], "energy_above_that_mixture_meV_per_atom": 22}, "structure": {"cell": {"a": 7.108, "b": 8.133, "c": 10.226, "alpha": 111.67, "beta": 90.1, "gamma": 111.69}, "sites": [["Cs", "1a", 0, 0, 0], ["Cs", "2i", 0.4566, 0.8512, 0.2192], ["Pu", "2i", 0.2404, 0.4738, 0.6139], ["Cl", "2i", 0.031, 0.7216, 0.6502], ["Cl", "2i", 0.071, 0.2552, 0.7684], ["Cl", "2i", 0.493, 0.2763, 0.5073], ["Cl", "2i", 0.492, 0.7486, 0.8658]], "relaxed_in": "r²SCAN+U (U = 1 eV on Pu)", "before_relaxation": {"source": "a calculated one from the Alexandria database", "space_group": "P-1", "cell": {"a": 7.322, "b": 8.346, "c": 10.03, "alpha": 110.7, "beta": 91.03, "gamma": 113.01}, "sites": [["Cs", "1a", 0, 0, 0], ["Cs", "2i", 0.4456, 0.8536, 0.2225], ["Pu", "2i", 0.2422, 0.4795, 0.6127], ["Cl", "2i", 0.0423, 0.7164, 0.6498], ["Cl", "2i", 0.0694, 0.2629, 0.7666], ["Cl", "2i", 0.4781, 0.2829, 0.5085], ["Cl", "2i", 0.4956, 0.7535, 0.8678]]}}, "notes_on_the_results": {"notes": ["Through its 6 Cl, Pu shares edges with 2 Pu. That count leaves out Cs.", "The magnetic order is undecided, since the lowest states are too close to rank with confidence.", "Occupations of the f shells' natural orbitals, out of 1 for each spin, with U = 1 eV on Pu: Pu, majority 1.00 × 3, 0.99 × 2, 0.51, 0.04 and minority 0.02 × 3, 0.01 × 3, 0.00. These 5f orbitals are found without spin–orbit coupling, which would mix them, so the real states are combinations of them.", "The electrons with a U may settle in several states, and this is the lowest that a search found in this cell.", "The band gap is direct, at the zone-boundary point k = (0.5, −0.5, 0.5). Both edges of the gap belong to the majority spin. Here k is in the reciprocal axes of the conventional cell.", "Spin–orbit coupling changes the gap by at most a third, and on average narrows the direct gaps by under a third of the least one, so the bands are taken not to be inverted by it."]}, "run_times": {"relaxation_and_ground_state": ["The learned potential PET-OMat, first guess at the structure, which DFT may not use (13 atoms): 8 s on 4 vCPUs (AMD EPYC).", "r²SCAN+U single point, 23 runs (spin-polarised): from 26 s (13 atoms, 48 k-points, light settings) to 11 min (26 atoms, 24 k-points, light settings) on 16 vCPUs (Intel Xeon), summing to 57 min.", "r²SCAN+U single point, 2 runs (13 atoms, 12 k-points, spin-polarised, light settings): 12 to 23 s each on 4 vCPUs (AMD EPYC).", "r²SCAN+U search for the lowest filling of the orbitals, 2 runs (13 atoms, 8 k-points, spin-polarised, light settings): 23 s to 1.9 min each on 4 vCPUs.", "r²SCAN+U relaxation, 4 runs (spin-polarised): from 3.7 min (13 atoms, 90 k-points, 2 steps) to 12 min (13 atoms, 48 k-points, 14 steps) on 16 vCPUs (Intel Xeon), summing to 28 min.", "r²SCAN+U single point with band energies, 3 runs (13 atoms, spin-polarised): from 35 s (24 k-points, bands at 20 k-points) to 3.4 min (100 k-points, bands at 177 k-points) on 16 vCPUs (Intel Xeon), summing to 6.8 min.", "r²SCAN+U+SOC single point with band energies, 2 runs (13 atoms, 24 k-points): 5.7 min (bands at 20 k-points) and 28 min (with a search for the band edges over many further k-points) on 16 vCPUs (Intel Xeon).", "Together these used 34 vCPU-hours."]}}